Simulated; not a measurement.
{"subject": "a clean grain boundary", "material": "Cu (fcc)", "boundary": "Σ77 (645)[11-2] symmetric tilt boundary", "method": "Plane-wave PAW DFT in our DFT code, at 0 K, without vibrations or spin–orbit coupling. The cell is a periodic bicrystal of 116 atoms, with two equivalent boundaries about 12 Å apart. r²SCAN relaxed its atoms (to 0.01 eV/Å, from a shaken start in place of the program's test for saddles) and its third vector, with the other two held at r²SCAN's bulk lattice. The boundary's energy is the bicrystal's excess over the perfect crystal, on the same k-points in the plane. The work of separation is the energy to part one boundary into two faces in the same repeat, so it has no plastic work and no larger reconstruction. The faces are as the cut leaves them, and may keep part of the boundary. r²SCAN relaxed the faces on a coarser mesh, and their energy is on the bicrystal's. The values in PBEsol and RPBE are single points on r²SCAN's structures, scaled evenly to each method's own bulk volume. The bicrystal's mesh has 60 k-points, a Gaussian smearing of 0.15 eV is extrapolated to none, and the smooth cutoff's middle is 450 eV in r²SCAN, 450 eV in PBEsol and 450 eV in RPBE. The search for lower electronic states was on for these energies.", "search": "Potentials only proposed the structures. 589 trials, many with annealing, varied the grains' slide and the boundary's number of atoms, in repeats of up to 2 coincidence cells. Most ran on the learned potential NEP89, and the learned potential PET-MAD ranked the best. The first two searches, which were independent, ended on the same energy. r²SCAN relaxed 4 candidates, and this is the lowest that ended soundly, or the simplest within 0.003 J/m² plus 0.7% of it. The cut is the weakest that the potential found among 106 flat and wavy ones.", "lab_check": "This sort missed its lab check, of clean boundaries in metals. The median of three of our higher-energy boundaries stood for a polycrystal. The energies were measured hot, and ours are at 0 K. Works of separation are unchecked.", "our_tests": "These are of samples from all our crystals. Of 62 boundaries searched again, about three times as long and from other seeds, 4 fell by 3 to 5% in energy and no other by over 1%. In 30, grains 1.7 times as thick changed the energy by 1.3% on average (at most 6.5%), and the excess volume by 0.03 Å (10% of its mean). Relaxing 13 again, with no symmetry and the program's own tolerances and test for saddles, left 12 within 0.5%, while one grain of the other transformed. On six, VASP's r²SCAN was within 3% of our DFT code's in the work of separation, and in the energy within 4%, or 0.003 J/m² for a twin of 0.02.", "geometry": {"relation": "The upper grain is the lower one turned by 180° about the boundary's normal.", "disorientation_deg": 55.1, "lower_grain's_directions": {"x": "[11-2]", "y": "[-13 17 2]"}, "r²SCAN_lattice_constants_A": [3.576, 3.576, 3.576], "in_series": ["symmetric tilt about [11-2], at 161.4° (the tilt angle, which is 0° on (1-10))"]}, "boundary_energy_J_m2": {"r²SCAN": 0.801, "PBEsol": 0.841, "RPBE": 0.652}, "work_of_separation_J_m2": {"r²SCAN": 2.65, "PBEsol": 2.78, "RPBE": 1.83}, "agreement": "The methods agree on the sign of the boundary's energy, and span 24% of r²SCAN's value. The methods agree on the sign of the work of separation, and span 36% of r²SCAN's value.", "r²SCAN_form": {"about": "A bond joins atoms within 3.05 Å. An atom is disturbed if its nearest shells, of twelve or more atoms, lie, as a root mean square, over a tenth of the shortest bond from their places in either grain. A hole's radius is the distance from its middle to the nearest nucleus. Counts are for one boundary.", "excess_volume_A3_per_A2": 0.23, "repeat_in_coincidence_cells": 1, "repeat's_area_A2": 56.1, "the_boundary's_plane_is": "a glide plane", "disturbed_atoms_per_nm2": 39.2, "net_bonds_missing_per_nm2": 14.3, "bonds_cut_in_separation_per_nm2": 46.3, "shortest_distances_A": {"bicrystal": {"Cu–Cu": 2.33}, "bulk": {"Cu–Cu": 2.53}}, "roomiest_hole's_radius_A": {"bicrystal": 2.08, "bulk": 1.79}}, "r²SCAN_sites": {"about": "The 12 most disturbed of the boundary's unlike sites, and then the bulk's.", "columns": ["element", "height_over_the_boundary_A", "in_each_repeat", "bonds", "shortest_bond_A", "mean_bond_A", "voronoi_volume_A3", "bader_charge_e"], "rows": [["Cu", 0.53, 2, 9, 2.33, 2.41, 11.4, -0.06], ["Cu", 1.63, 2, 12, 2.5, 2.61, 12.7, 0.03], ["Cu", 1.33, 2, 11, 2.38, 2.51, 11.7, -0.01], ["Cu", 1.56, 2, 12, 2.48, 2.55, 11.7, -0.01], ["Cu", 1.5, 2, 12, 2.4, 2.53, 11.4, -0.01], ["Cu", 2.03, 2, 11, 2.37, 2.54, 12.2, 0.0], ["Cu", 1.04, 2, 11, 2.33, 2.55, 12.3, -0.01], ["Cu", 0.54, 2, 11, 2.44, 2.5, 11.7, 0.0], ["Cu", 2.34, 2, 11, 2.38, 2.51, 11.9, -0.01], ["Cu", 0.51, 2, 12, 2.5, 2.63, 13.0, 0.05], ["Cu", 0.54, 2, 12, 2.45, 2.55, 11.7, 0.0], ["Cu", 2.58, 2, 12, 2.36, 2.52, 11.2, -0.01], ["Cu", "bulk", null, 12, 2.53, 2.53, 11.4, 0.0]]}, "r²SCAN_other_forms": [{"repeat_in_coincidence_cells": 1, "boundary_energy_J_m2": 0.814, "excess_volume_A3_per_A2": 0.23}, {"repeat_in_coincidence_cells": 1, "boundary_energy_J_m2": 0.823, "excess_volume_A3_per_A2": 0.23}], "r²SCAN_structure": {"about": "The relaxed bicrystal, in Cartesian Å. One boundary lies at z = 12.04, and the other at about 0.", "cell": [[4.379, 0.0, 0.0], [1.46, 12.809, 0.0], [0.0, 0.0, 24.087]], "atoms": ["Cu 2.26 2.95 0.51", "Cu 4.40 6.70 0.53", "Cu 2.22 5.51 0.54", "Cu 4.42 4.24 0.54", "Cu 4.46 1.84 1.04", "Cu 2.19 0.55 1.33", "Cu 1.48 12.04 1.50", "Cu 3.65 10.79 1.56", "Cu 1.45 9.50 1.63", "Cu 3.63 8.36 2.03", "Cu 1.51 7.09 2.34", "Cu 3.65 5.80 2.58", "Cu 1.44 4.55 2.64", "Cu 3.62 3.33 2.81", "Cu 1.47 2.11 3.07", "Cu 3.68 0.85 3.28", "Cu 2.93 12.39 3.49", "Cu 5.09 11.12 3.65", "Cu 2.89 9.90 3.83", "Cu 5.11 8.67 4.07", "Cu 2.94 7.43 4.34", "Cu 0.75 6.16 4.54", "Cu 2.90 4.89 4.72", "Cu 0.72 3.66 4.89", "Cu 2.92 2.42 5.09", "Cu 0.74 1.17 5.30", "Cu 4.38 12.72 5.49", "Cu 2.17 11.46 5.70", "Cu 4.37 10.22 5.91", "Cu 2.20 8.99 6.14", "Cu 4.40 7.75 6.35", "Cu 2.19 6.50 6.55", "Cu 4.37 5.24 6.74", "Cu 2.18 3.99 6.95", "Cu 4.39 2.75 7.15", "Cu 2.20 1.51 7.32", "Cu 4.36 0.25 7.51", "Cu 3.63 11.79 7.71", "Cu 1.46 10.55 7.98", "Cu 3.68 9.31 8.22", "Cu 1.48 8.10 8.40", "Cu 3.64 6.83 8.55", "Cu 1.43 5.56 8.76", "Cu 3.64 4.29 8.98", "Cu 1.49 3.07 9.24", "Cu 3.67 1.86 9.40", "Cu 1.46 0.60 9.47", "Cu 5.06 12.12 9.70", "Cu 2.94 10.85 10.01", "Cu 5.12 9.71 10.42", "Cu 2.92 8.42 10.48", "Cu 5.09 7.17 10.54", "Cu 2.91 5.85 10.71", "Cu 0.65 4.57 11.00", "Cu 0.69 2.16 11.50", "Cu 2.89 0.90 11.51", "Cu 2.17 12.51 11.52", "Cu 2.85 3.46 11.53", "Cu 3.58 9.86 12.55", "Cu 1.44 6.11 12.57", "Cu 3.62 7.30 12.58", "Cu 1.42 8.57 12.59", "Cu 1.38 10.97 13.08", "Cu 3.64 12.26 13.37", "Cu 4.36 0.76 13.54", "Cu 2.19 2.01 13.61", "Cu 4.39 3.31 13.67", "Cu 2.21 4.45 14.08", "Cu 4.33 5.72 14.38", "Cu 2.19 7.01 14.62", "Cu 4.40 8.26 14.69", "Cu 2.22 9.48 14.85", "Cu 4.37 10.70 15.11", "Cu 2.16 11.96 15.33", "Cu 2.91 0.42 15.53", "Cu 0.75 1.69 15.69", "Cu 2.95 2.91 15.87", "Cu 0.73 4.14 16.11", "Cu 2.90 5.38 16.38", "Cu 5.09 6.65 16.58", "Cu 2.93 7.92 16.77", "Cu 5.12 9.15 16.94", "Cu 2.91 10.39 17.14", "Cu 5.10 11.64 17.35", "Cu 1.46 0.09 17.53", "Cu 3.67 1.35 17.74", "Cu 1.47 2.59 17.95", "Cu 3.64 3.81 18.18", "Cu 1.44 5.06 18.39", "Cu 3.65 6.31 18.60", "Cu 1.47 7.57 18.78", "Cu 3.65 8.82 18.99", "Cu 1.45 10.06 19.19", "Cu 3.63 11.30 19.36", "Cu 1.48 12.56 19.55", "Cu 2.21 1.02 19.75", "Cu 4.38 2.26 20.02", "Cu 2.16 3.50 20.26", "Cu 4.36 4.71 20.44", "Cu 2.20 5.98 20.60", "Cu 4.41 7.25 20.80", "Cu 2.20 8.52 21.02", "Cu 4.35 9.74 21.28", "Cu 2.17 10.95 21.44", "Cu 4.38 12.21 21.51", "Cu 0.78 0.69 21.75", "Cu 2.90 1.96 22.05", "Cu 0.72 3.10 22.46", "Cu 2.92 4.39 22.52", "Cu 0.75 5.64 22.59", "Cu 2.92 6.96 22.76", "Cu 5.19 8.24 23.05", "Cu 5.15 10.65 23.54", "Cu 2.95 11.91 23.55", "Cu 3.67 0.30 23.56", "Cu 2.99 9.35 23.58"]}, "run_times": ["search for the boundary's low forms, on the learned potential NEP89 (in LAMMPS) and the learned potential PET-MAD, 2 runs: 443 to 560 s each on 16 vCPUs (AMD EPYC).", "r²SCAN relaxation of the bulk, in our DFT code (1 atoms): 13 s on 16 vCPUs (AMD EPYC).", "r²SCAN relaxation of one form of the boundary, with single points of it and of the perfect crystal, in our DFT code, 3 runs (114 to 116 atoms): 652 to 1,343 s each on 16 vCPUs (AMD EPYC, Intel Xeon).", "r²SCAN relaxation of one form of the boundary, with single points of it and of the perfect crystal, in our DFT code (232 atoms): 485 s on 32 vCPUs (AMD EPYC).", "r²SCAN single points of the bicrystal and the perfect crystal, in our DFT code, 3 runs (114 to 116 atoms): 729 to 876 s each on 32 vCPUs (AMD EPYC, Intel Xeon).", "search for the weakest cut, on the learned potential PET-MAD (116 atoms): 194 s on 16 vCPUs (AMD EPYC).", "r²SCAN relaxation and single point of the cleaved cell, in our DFT code (116 atoms): 1,535 s on 32 vCPUs (AMD EPYC).", "PBEsol relaxation of the bulk, in our DFT code (1 atoms): 12 s on 16 vCPUs (AMD EPYC).", "PBEsol single points of the bicrystal and the perfect crystal, in our DFT code (116 atoms): 657 s on 16 vCPUs (AMD EPYC).", "PBEsol single point of the cleaved cell, in our DFT code (116 atoms): 843 s on 32 vCPUs (Intel Xeon).", "RPBE relaxation of the bulk, in our DFT code (1 atoms): 13 s on 16 vCPUs (AMD EPYC).", "RPBE single points of the bicrystal and the perfect crystal, in our DFT code (116 atoms): 682 s on 16 vCPUs (AMD EPYC).", "RPBE single point of the cleaved cell, in our DFT code (116 atoms): 766 s on 32 vCPUs (AMD EPYC)."]}